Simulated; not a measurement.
{"step": "Al(N(CH3)2)3* → Al(N(CH3)2)2* + N(CH3)2*", "covered_by": "PF3*, 6 in the cell, or 3.7 a nm²", "face": "NiAl(110)", "about": "Part of a network of reactions for the thermal atomic layer deposition of NiAl on itself. The slab was cut from the crystal at rev-vdW-DF2's lattice (a = 2.881 Å), and is 6.2 Å thick, with its lowest 50% of atoms held and Al and Ni outermost. In rev-vdW-DF2 it had the lowest surface energy of 8 endings of 5 low-index faces that aren't polar, each in its smallest cell, at chemical potentials midway between those of the film's equilibria with its two neighbouring solids. In rev-vdW-DF2's tests of this slab with Cl, CO and an adatom, a finer k-mesh than the energies' moved an energy of adsorption by up to 0.02 eV (1.2%), a wider cell (where the site was the same) by 0.01 eV (1.1%), and more held layers by 0.04 eV (2.9%), where the percentages are of those energies' mean size.", "method": "Plane-wave PAW DFT in our DFT code. rev-vdW-DF2 made the structures and vibrations, from starts that learned potentials proposed, and r²SCAN+rVV10, optB88-vdW and RPBE are single points on those structures. optB88-vdW is close kin to rev-vdW-DF2, so their agreement shows little. RPBE has no dispersion, so it binds large fragments too weakly, to the slab and to each other. A star marks what is adsorbed. Energies are electronic, with no zero-point energy unless they say so. PET-MAD ran with D3 dispersion. The slab is Al56Ni56, with its lowest 56 atoms held, in a cell of 1.64 nm² by 25 Å, with a dipole correction. Its k-mesh is 2×2 shifted for structures and 3×3 for energies, which are extrapolated from a Gaussian smearing of 0.2 eV. Each energy had a search for lower electronic states. rev-vdW-DF2's also tested for a magnet, and the other methods have spin only where it found one. In a bond or a structure the slab's atoms are marked (s) and the layer's (l), and z is from the slab's highest atom under the layer alone. Atoms count as bonded within 1.22 times the sum of their covalent radii plus 0.1 Å, and hollows of different stacking aren't told apart. Wavenumbers are with the slab held still, so by the reduced mass the stretch of a bond to one of its atoms is too low, by up to about half where that atom is much the lighter. The layer is held still too, so the stretch of a heavy atom's bond to one of its light atoms can be several times too low. The layer's copies are spectators, and whatever the equation names is added to them. Every structure has that same count, which stay whole on the slab but are arranged anew, and its energy is taken against the layer alone, as its own search arranged it, which needn't be the lowest way. What is added can squeeze the spectators into the rest of a small cell, which can cost more than on a wide face at this coverage. Only a metal atom that is added, bare or in a complex, may bond to spectators, and not if one of its ligands is their like. Any other bond to one counts as another species, and so as another step. Whether such a layer would form, or last at a process's temperature, isn't tested here. Each reactant and product is at its lowest found, in a cell of its own with the whole layer. But Al(N(CH3)2)3* was sought by landing the free molecule, so a lower form may lie behind a barrier. A path may pass through such a form, and the values still count from the given one.", "the_layer_alone_in_rev-vdW-DF2": {"copies_by_their_bonds": {"P to 1 Ni": 6}}, "search": "The learned potential PET-MAD began 18 scans and 40 guesses with the bonds half made, tried tops in 112 further arrangements of the spectators, and refined the lowest. DFT tried 2 of its lowest paths, and a lower one may exist. Moves between sites, of the spectators too, are taken to be faster than the step.", "known_errors": ["Against 15 barriers of small molecules on Ru, Rh, Ir and NiAl, derived from measurements (three are those of functionals that match molecular beams, one of them RPBE), the mean absolute error was 0.41 eV (46% of the mean size) in rev-vdW-DF2, 0.50 (55%) in r²SCAN+rVV10, 0.35 (39%) in optB88-vdW and 0.16 (18%) in RPBE. On average rev-vdW-DF2 put the 7 from the gas 0.56 eV (77%) too low, the 5 splittings on the surface 0.29 eV (31%) too low and the 3 recombinations 0.28 eV (22%) too high. In rev-vdW-DF2, 29 differences between them of over 0.2 eV (0.87 on average) were 58% off, and 86% had the right sign. So rev-vdW-DF2 missed our pass mark (0.2 eV and 25%, with differences under 50% off and 85% right in sign). RPBE met it. Trends between faces are barely tested. No measured case had a halogen, a precursor or a large ligand, or was on Mo or a silicide.", "In all 26 whole reactions that were checked against tabulated enthalpies (of metal halides, carbonyls and RuO₄), all four methods put the way from the gaseous precursor to the film too far uphill, by a mean 1.6 to 1.9 eV a molecule (47% to 57% of the mean size). Their spread doesn't show this error, and how it's shared among the steps is unknown.", "That check is of clean faces. Among spectators only two values were checked, water's binding among O on Ru and CO's barrier to burning among O on Rh (with 0.44 of a layer, against the measured 0.5), and the mean absolute error was 0.18 eV (20% of the mean size) in rev-vdW-DF2, 0.33 (37%) in r²SCAN+rVV10, 0.18 (21%) in optB88-vdW and 0.27 (30%) in RPBE. These are too few for a pass.", "A lower arrangement may exist. A fragment that is no step's reactant has seldom had such a start.", "Of 161 random states and tops on covered faces, a search twice as long from another seed found one lower by over 0.1 eV for 29 (18%), by 1.12 eV at most, and only a higher one for 25. It found one for 1 of the 2 that had none.", "In 14 random cases with no spin in the narrower cells, VASP's r²SCAN+rVV10 gave the saddles' heights over their two ends within 0.008 eV of this program's on average (1.0% of their mean size), and 0.04 eV at worst."], "outcome": "The top is a saddle that was converged on DFT's forces, with a negative curvature along its mode. DFT relaxations from its two sides gave the structures before and after it. Those could stop at 0.05 eV/Å, so either may be a shelf and no true minimum.", "top_above_the_reactants_eV": {"covered": {"rev-vdW-DF2": 0.89, "r²SCAN+rVV10": 0.92, "optB88-vdW": 0.93, "RPBE": 0.86, "range": "0.07 eV, 8% of their mean size (0.04 eV without RPBE)"}, "clean": {"rev-vdW-DF2": 0.69, "r²SCAN+rVV10": 0.75, "optB88-vdW": 0.71, "RPBE": 0.64}}, "top_above_the_free_molecule_eV": {"covered": {"rev-vdW-DF2": -0.41, "r²SCAN+rVV10": -0.78, "optB88-vdW": -0.7, "RPBE": 2.96, "range": "3.74 eV, 308% of their mean size (0.37 eV without RPBE)", "signs": "differ, but only by RPBE's"}, "clean": {"rev-vdW-DF2": -1.88, "r²SCAN+rVV10": -2.01, "optB88-vdW": -1.98, "RPBE": -0.11}}, "rise_of_the_top_from_the_clean_face_eV": {"rev-vdW-DF2": 1.47, "r²SCAN+rVV10": 1.23, "optB88-vdW": 1.28, "RPBE": 3.07, "range": "1.84 eV, 104% of their mean size (0.24 eV without RPBE)", "signs": "agree"}, "entrance": "PET-MAD pressed the molecule through the layer onto the slab and lifted it off in several ways, and DFT relaxed only the highest point of the lowest one or two, with the height of its centre held and springs that keep its bonds from stretching far, which can raise it. A point whose layer then moved by over 0.8 Å is passed over, so the easiest way in may be lower. It lay 3.7 Å from the slab, and at -0.16 eV against the free molecule in rev-vdW-DF2. So no clear barrier over the gas was seen, but the potential may hide one further in. The layer moved by up to 0.7 Å in that relaxation, so a point further in may lie higher.", "rates": {"about": "By transition-state theory, at kT/h over the highest in free energy of the top and the two sides, with no tunnelling, diffusion or count of equivalent paths. Where two fragments meet, a constant is per site, and is to be multiplied by both coverages. The adsorbate's atoms vibrate harmonically on a rigid slab, with imaginary modes and those under 50 cm⁻¹ raised to that, which understates the entropy of what is loosely bound. They leave out the layer's own vibrations and the entropy of its arrangements. The products apart have no energy here, so no rise to them is counted.", "°C": [200, 300, 400], "forward": {"rev-vdW-DF2_zero_point_change_to_the_top_eV": -0.05, "rev-vdW-DF2_prefactor_over_the_top_at_300_°C_per_s": "7.9e+12", "log10_rate_constant_per_s": {"rev-vdW-DF2": [3.9, 5.5, 6.6], "r²SCAN+rVV10": [3.6, 5.2, 6.4], "optB88-vdW": [3.5, 5.2, 6.4], "RPBE": [4.3, 5.8, 6.9], "range": [0.8, 0.6, 0.5], "range_without_RPBE": [0.4, 0.3, 0.2]}}, "from_the_gas": {"about": "Of an ideal gas that is trapped at every collision, and then either leaves or takes this step, on 15 sites a nm². It assumes a free way to where the path begins, which may be a ready hole in the layer, so the real chance may be orders of magnitude lower.", "collisions_per_site_and_s_at_10_Pa": [6400.0, 5800.0, 5400.0], "log10_chance_per_collision_if_the_way_in_is_free": {"rev-vdW-DF2": [-4.6, -5.1, -5.5], "r²SCAN+rVV10": [-0.8, -1.9, -2.7], "optB88-vdW": [-1.6, -2.6, -3.3], "RPBE": [-40.5, -34.8, -30.7], "range": [39.7, 32.9, 28.0], "range_without_RPBE": [3.8, 3.2, 2.8]}}}, "in_rev-vdW-DF2": {"apart": {"Al(N(CH3)2)3*": "Al to 2 Al and 1 Ni; N to 1 Al (×2)"}, "along_the_path": {"before": {"eV_against_the_top_on_the_structures_mesh": -0.88, "parting_Al1–N6_Å": 1.99, "bonded": "Al to 2 Al and 1 Ni; N to 1 Al (×2)"}, "top": {"eV_against_the_top_on_the_structures_mesh": 0.0, "parting_Al1–N6_Å": 3.5, "bonded": "Al to 2 Al and 1 Ni; N to 1 Al (×2)"}, "after": {"eV_against_the_top_on_the_structures_mesh": -0.15, "parting_Al1–N6_Å": 3.99, "bonded": "Al to 2 Al and 1 Ni; N to 1 Al and 1 Ni; N to 1 Al"}}, "at_the_top": {"bonds_to_the_slab_Å": {"Al1–Ni(s)": [2.28], "Al1–Al(s)": [2.88, 3.01], "N6–Al(s)": [1.88], "N24–Al(s)": [2.06]}, "own_bonds_Å": {"C2–N6": 1.46, "N6–C7": 1.45, "Al1–N15": 1.8, "C11–N15": 1.45, "N15–C16": 1.45, "Al1–N24": 1.95, "C20–N24": 1.49, "N24–C25": 1.48}, "bader_charge_e": -0.12, "bader_charges_e": {"Al1": 2.06, "C2": 0.32, "N6": -1.32, "C7": 0.35, "C11": 0.35, "N15": -1.41, "C16": 0.36, "C20": 0.28, "N24": -1.5, "C25": 0.29}, "work_function_eV": {"the_layer_alone": 5.21, "with_it": 4.57}, "wavenumbers_cm-1": "26i 72 89 116 129 132 143 157 167 171 205 206 215 222 232 244 245 269 281 287 296 309 341 373 386 394 449 520 534 642 888 939 980 1020 1034 1059 1061 1077 1082 1100 1103 1122 1137 1145 1159 1202 1211 1256 1378 1380 1388 1397 1402 1407 1410 1421 1422 1426 1431 1438 1447 1454 1454 1461 1468 1475 2823 2855 2878 2886 2891 2896 2915 2940 2958 2962 2963 2974 2978 3008 3029 3045 3069 3090", "to_the_nearest_spectators_Å": ["H26–F(l) 2.16", "H22–F(l) 2.19", "H8–F(l) 2.21"], "structure_Å": "Al1 0.00 0.00 1.94; C2 2.72 -2.74 2.53; H3 1.81 -2.58 3.14; H4 2.47 -3.49 1.76; H5 3.50 -3.17 3.18; N6 3.17 -1.50 1.92; C7 3.79 -0.67 2.94; H8 4.18 0.25 2.51; H9 3.06 -0.41 3.73; H10 4.61 -1.22 3.43; C11 0.13 -0.64 4.77; H12 0.38 -1.61 5.23; H13 1.07 -0.06 4.70; H14 -0.55 -0.11 5.46; N15 -0.48 -0.82 3.46; C16 -1.72 -1.56 3.57; H17 -2.49 -0.97 4.10; H18 -2.11 -1.79 2.56; H19 -1.59 -2.51 4.11; C20 -0.46 2.48 3.28; H21 0.04 3.31 3.80; H22 -1.34 2.88 2.77; H23 -0.79 1.75 4.04; N24 0.47 1.86 2.30; C25 1.85 1.98 2.79; H26 2.16 3.04 2.82; H27 1.97 1.57 3.80; H28 2.53 1.45 2.10; Al(s) 0.31 2.36 0.31; Al(s) -2.02 0.68 -0.18; Ni(s) 0.30 -0.19 -0.31; Al(s) 2.61 -0.97 0.20; F(l) 1.55 5.10 3.01; F(l) -3.46 3.39 2.52; F(l) 4.66 2.33 3.12"}}, "notes": ["In RPBE the reactant lies above the free molecule at this structure, so barriers and rates from that state mean little there."], "run_times": ["a search for a fragment's layers with the learned potential PET-MAD (168 atoms): 5,072 s on 16 vCPUs (AMD EPYC).", "anneals by molecular dynamics, and relaxations with a learned potential, and not DFT (136 atoms): 103 s on one shared H100.", "relaxations with a learned potential, and not DFT (136 atoms): 2 s on one shared H100.", "rev-vdW-DF2 relaxation of a slab in our DFT code, 4 runs (136 atoms): 148 to 191 s each on 16 vCPUs (Intel Xeon).", "rev-vdW-DF2 single point on a slab in our DFT code, with a search for lower electronic states, 4 runs (136 to 164 atoms): 62 to 718 s each on 16 vCPUs (AMD EPYC, Intel Xeon).", "a search for a fragment's poses with the learned potential PET-MAD (140 atoms): 2,565 s on 16 vCPUs (AMD EPYC).", "a search for a step's saddles with the learned potential PET-MAD, 2 runs (140 to 164 atoms): 1,501 to 3,003 s each on 16 vCPUs (AMD EPYC).", "a search for a fragment's poses among spectators with the learned potential PET-MAD (164 atoms): 1,714 s on 16 vCPUs (Intel Xeon).", "rev-vdW-DF2 search for a saddle and its ends in our DFT code, with the learned potential PET-MAD choosing the steps (164 atoms): 1,205 s on 16 vCPUs (AMD EPYC).", "r²SCAN+rVV10 single point on a slab in our DFT code, with a search for lower electronic states, 2 runs (136 to 164 atoms): 256 to 327 s each on 16 vCPUs (AMD EPYC).", "optB88-vdW single point on a slab in our DFT code, with a search for lower electronic states, 2 runs (136 to 164 atoms): 80 to 302 s each on 16 vCPUs (AMD EPYC, Intel Xeon).", "RPBE single point on a slab in our DFT code, with a search for lower electronic states, 2 runs (136 to 164 atoms): 82 to 221 s each on 16 vCPUs (Intel Xeon).", "rev-vdW-DF2 force constants of an adsorbate by finite differences in our DFT code, 5 runs (164 atoms): 838 to 1,812 s each on 16 vCPUs (AMD EPYC, Intel Xeon)."]}